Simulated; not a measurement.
{"formula": "Li2SnSe3", "space_group": "Cc", "property": "point defect", "of": {"defect": "Sb on Sn's site"}, "method": {"name": "r²SCAN+rVV10 supercell at one k-point, searched from several starting structures in PBEsol, corrected for its size, and set against HSE06's band edges", "program": "VASP 6.6.1, with our DFT code for the band edges and the permittivity, and pydefect 0.10.1 for the correction", "known_error": "Twenty donors' levels were 0.15 eV from measured ones on average, but the seven deeper than 0.1 eV were 0.4 off and the worst 1.4; formation energies were 0.5 eV off for Schottky and Frenkel pairs, nearly all in halides, and a like calculation of neutral oxygen vacancies was 0.8 eV off."}, "notes": ["Charges from +1 to −1 were calculated, in a supercell of 48 atoms whose images lie 10.6 Å apart. There, at one mean-value k-point, away from Γ, VASP relaxed eleven defect structures with PBEsol, and then, with r²SCAN+rVV10, the best at each charge that the defect held. A relaxation stops, often at its first step in the second functional, once it is predicted to gain under 4 meV more in the first or 8 meV in the second, and that gain is counted. One that runs out of steps may have up to 50 meV left. The size correction (after Kumagai and Oba) uses a static permittivity of 7.1 to 9.6 by axis.", "Only the nearest neighbours are listed, so longer bonds may be left out.", "The remaining notes are on the crystal's structure and ground state.", "The gap in r²SCAN+rVV10 is typically 20 to 30% too narrow, by our tests."], "structure": {"cell": {"a": 12.522, "b": 7.21, "c": 7.826, "beta": 120.98}, "sites": [["Li", "4a", 0, 0.0658, 0], ["Li", "4a", 0.1739, 0.4123, 0.5264], ["Sn", "4a", 0.3172, 0.0852, -0.0068], ["Se", "4a", 0.1235, 0.0972, 0.3746], ["Se", "4a", 0.2921, 0.4174, 0.897], ["Se", "4a", 0.4575, 0.0797, 0.3828]], "relaxed_in": "r²SCAN+rVV10", "starting_structure": "a measured one from the Crystallography Open Database"}, "values": {"host_band_gap_eV": 2.21, "stable_charges": [1, 0, -1], "transition_levels": [{"charges": "+1/0", "above_valence_band_eV": 1.06, "below_conduction_band_eV": 1.14}, {"charges": "0/-1", "above_valence_band_eV": 1.57, "below_conduction_band_eV": 0.64}], "formation_energy_with_fermi_level_at_valence_band_top_eV": {"+1": -0.37, "0": 0.69, "-1": 2.26}, "formation_energy_with_fermi_level_in_mid_gap_eV": 0.69, "growth_for_these_energies": {"favours_the_defect": "most", "chemical_potentials_from_elements_at_0_K_eV": {"Sb": -0.74, "Sn": -1.41}, "in_equilibrium_with": ["elemental Se", "solid Li₄SnSe₄ from the Materials Project", "solid LiSbSe₂ (structure by analogy)"]}, "unpaired_electrons": {"+1": 0, "0": 1, "-1": 0}, "capture_of_a_carrier": {"charge_before": 1, "captures": "electron", "zero_phonon_line_eV": 1.14, "relaxation_energy_eV": 0.5, "mean_phonon_energy_meV": 24, "huang_rhys_factor": 20.6, "classical_barrier_to_nonradiative_capture_eV": 0.21, "emission_peak_if_radiative_eV": 0.64, "emission_width_at_300_K_eV": 0.39}}, "ground_state": {"method": "r²SCAN+rVV10", "program": "our DFT code", "energy_above_hull_meV_per_atom": 0, "magnetic_order": "none"}, "notes_on_the_results": {"notes": ["Aligned by the mean electrostatic potential, HSE06's valence-band top lies 0.32 eV below r²SCAN+rVV10's, and its conduction-band bottom 0.21 eV above r²SCAN+rVV10's, whose gap is 1.68 eV with the supercell's settings. These values leave out spin–orbit coupling, which narrows the ground state's gap by 0.07 eV. Unless it is said below, a deep level stays put while those edges move, so its depth changes by that edge's shift.", "At a charge of +1, it has 4 Se at 2.47 to 2.59 Å, where Sn had 4 Se at 2.48 to 2.62 Å. At a charge of 0, with one unpaired electron and 88% of the atoms' spin on four Se and one Sb, it has 4 Se at 2.52 to 2.76 Å, where Sn had 4 Se at 2.48 to 2.62 Å. At a charge of −1, it has 4 Se at 2.57 to 2.94 Å, where Sn had 4 Se at 2.48 to 2.62 Å, and lies 0.4 Å off the site.", "At a charge of +1 the defect can capture an electron from the conduction-band bottom, which frees 1.14 eV. The atoms then move, by 4.5 amu^½ Å in mass-weighted distance, and give 0.50 eV to phonons, so the emission peaks at 0.64 eV. Of that relaxation, 0.11 eV is the correction for the cell's size, mostly for the ions' polarisation beyond it. The motion and its forces are only those within the cell. By the forces that set off that motion, the phonons' mean energy is 24 meV, and so the Huang–Rhys factor is 21. That makes the band 0.26 eV wide at half its height in the cold, and 0.39 eV at 300 K. The two states' parabolas cross 0.21 eV up, which is the classical barrier to capture without light. Any error in HSE06's gap passes into these energies. Stiff modes rule the phonons' mean energy, so the Huang–Rhys factor is a lower bound. In our tests in GaN, this method's emission peaks were 0.15 to 0.9 eV too low.", "With the Fermi level less than 0.37 eV above the valence-band top its energy is below zero, so it would form until it had pushed the Fermi level back."]}, "run_times": {"this_property": ["Our DFT code, r²SCAN single point, 2 runs (12 atoms): 12 s (36 k-points) and 18 s (5×5×5 k-mesh) on 4 vCPUs (AMD EPYC 9R45).", "Our DFT code, r²SCAN single point with band energies, 3 runs (12 atoms): from 23 s (36 k-points, bands at 5 k-points) to 43 s (36 k-points, bands at 75 k-points) on 4 vCPUs (Intel Xeon), summing to 99 s.", "Our DFT code, HSE06 single point (12 atoms, 36 k-points): 84 s on 16 vCPUs (Intel Xeon).", "Our DFT code, r²SCAN DFPT Γ-point phonons, permittivity and Born charges with their ground state (12 atoms, 48 k-points, further k-points of its own for the field's response): 95 s on 16 vCPUs (AMD EPYC).", "pydefect, finite-size charge corrections, 11 runs: 1 to 2 s each on 4 vCPUs (AMD EPYC), summing to 16 s.", "Its runs, timed or not, include those on the perfect crystal, and any on an element, but not those behind its hull of competing phases."]}}